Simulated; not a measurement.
{"formula": "Mn2Ni9Sn", "space_group": "P4/mmm", "property": "plasma frequency and Fermi velocity", "method": {"name": "r²SCAN", "program": "The DFT code and BoltzTraP2 26.3.1", "known_error": "In our tests on 28 metals, its plasma frequencies missed the measured ones by 13% in the median and were mostly too high, most of all in the magnets Fe and FeSn, at 1.7 and 2.6 times the measured."}, "notes": ["BoltzTraP2 interpolated the bands from 355 irreducible k-points. The sums over the Fermi surface are at 300 K, without spin–orbit coupling. The plasma frequency is Drude's, unscreened. All electrons are taken to have one mean free path λ, which isn't calculated. Correlations that make electrons heavier are left out.", "These are the figures of the magnetic order that is given, and can change much with that order.", "The remaining notes are on the crystal's structure and ground state.", "r²SCAN can give a metal moments that are too large, or that the real one lacks, and can choose the wrong order."], "structure": {"cell": {"a": 3.609, "c": 10.738}, "sites": [["Mn", "2g", 0, 0, 0.3387], ["Ni", "1c", 0.5, 0.5, 0], ["Ni", "2e", 0, 0.5, 0.5], ["Ni", "2h", 0.5, 0.5, 0.3367], ["Ni", "4i", 0, 0.5, 0.1767], ["Sn", "1a", 0, 0, 0]], "relaxed_in": "r²SCAN", "starting_structure": "a calculated one from the Alexandria database"}, "values": {"plasma_frequency_eV": 4.73, "rms_fermi_velocity_1e5_m_per_s": 4.36, "resistivity_times_mean_free_path_1e-16_ohm_m2": 11.7, "lowest_plasma_frequency_eV": 4.6, "highest_plasma_frequency_eV": 4.79, "resistivity_times_mean_free_path_along_best_axis_1e-16_ohm_m2": 10.8, "resistivity_times_mean_free_path_along_worst_axis_1e-16_ohm_m2": 14.0, "spin_polarisation_of_current_percent": 64}, "ground_state": {"method": "r²SCAN", "program": "dft", "energy_above_hull_meV_per_atom": 15, "magnetic_order": "ferromagnetic"}, "notes_on_the_results": {"notes": ["The plasma frequency is 4.79 eV in the ab plane and 4.60 along c, with a root mean square of 4.73.", "The resistivity times λ is 10.8 × 10⁻¹⁶ Ω m² in the ab plane and 14.0 along c, with a harmonic mean of 11.7.", "The mean plasma frequency is 4.29 eV for the majority spin and 2.00 eV for the minority spin, which add in squares. In these sums the two spins have 0.18 and 0.34 states per eV and atom, with root-mean-square velocities of 6.72 and 2.28 × 10⁵ m/s. With one relaxation time, the current's spin polarisation is 64%, in favour of the majority spin."]}, "run_times": {"this_property": ["r²SCAN single point with band energies, 6 runs (12 atoms, 588 k-points, spin-polarised): from 12 s (bands at 60 k-points) to 66 s (bands at 320 k-points) on 16 vCPUs, summing to 3.9 min.", "BoltzTraP2, band interpolation and Boltzmann transport, 3 runs (12 atoms): from 9 s (22 bands, 156 irreducible k-points) to 19 s (22 bands, 60 irreducible k-points) on 4 vCPUs (AMD EPYC), summing to 41 s.", "Together these used 65 vCPU-minutes."]}}